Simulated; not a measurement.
{"formula": "RbBa3TaO6", "space_group": "R-3c", "property": "relaxed structure and formation energy", "method": {"name": "r²SCAN", "program": "dft", "known_error": "On oxides and halides in our tests, it missed measured formation enthalpies by 0.07 eV per atom and volumes by 1% on average. Its competing phases and elements may have used any of our builds. Put on one zero, their energies agreed within 0.13 meV per atom in nine of ten, but about one magnetic run in fifty ended in another state."}, "notes": ["A learned potential took the relaxation's first steps, and DFT finished it. No distortion of lower symmetry was looked for, except any that an order of spins or orbitals brings, so the crystal may be unstable against one.", "The values with spin–orbit coupling rest on a further run, with no atom moved. All the others leave it out.", "The hull is built from a list of measured and predicted phases of these elements, in the same method. Most of those were relaxed by a learned potential and then loosely by DFT, which in a few left the potential's cell as it was.", "In our tests the cohesive energies of 22 transition metals missed by 0.4 eV per atom on average, and a compound carries its elements' errors in proportion.", "The formation energy is relative to bcc Rb, bcc Ba, bcc Ta and O₂ molecules.", "Our list of phases has no other structure of this formula, so none was compared.", "In a wide-gap oxide of Ti, V, Nb, Ta, Mo or W, the gap in r²SCAN is typically 0 to 15% below the measured edge of absorption, by our tests."], "structure": {"cell": {"a": 10.158, "c": 13.215}, "sites": [["Rb", "6a", 0, 0, 0.25], ["Ba", "18e", 0.3576, 0, 0.25], ["Ta", "6b", 0, 0, 0], ["O", "36f", 0.0218, 0.174, 0.4137]], "relaxed_in": "r²SCAN", "before_relaxation": {"source": "a guess, made by putting other elements into another crystal's structure, and relaxing or resizing it with learned potentials", "space_group": "R-3c", "cell": {"a": 10.139, "c": 13.212}, "sites": [["Rb", "6a", 0, 0, 0.25], ["Ba", "18e", 0.3569, 0, 0.25], ["Ta", "6b", 0, 0, 0], ["O", "36f", 0.0222, 0.1746, 0.4138]]}}, "values": {"formation_energy_eV_per_atom": -2.892, "energy_above_hull_meV_per_atom": 0, "cohesive_energy_eV_per_atom": 5.79, "band_gap_eV": 4.05, "gap_is_direct": false, "least_direct_gap_eV": 4.07, "density_g_per_cm3": 6.53, "volume_Å3_per_atom": 17.89, "magnetic_order": "none", "formation_energy_with_spin_orbit_eV_per_atom": -2.891, "band_gap_with_spin_orbit_eV": 4.01, "least_direct_gap_with_spin_orbit_eV": 4.07, "dimensions_of_bonding": 3, "is_polar": false, "nearest_neighbours_Å": {"Ta–O": 2.02, "Rb–O": 2.73, "Ba–O": 2.75}, "neighbours": {"Rb": "6 O at 2.73 Å", "Ba": "8 O at 2.75 to 2.94 Å", "Ta": "6 O at 2.02 Å [TaO₆ octahedron]", "O": "1 Ta at 2.02 Å, 1 Rb at 2.73 Å and 4 Ba at 2.75 to 2.94 Å"}, "shortest_distances_of_other_pairs_Å": {"Rb–Ta": 3.3, "Ba–Ta": 3.45, "Rb–Ba": 3.63, "Ba–Ba": 3.94}, "lowest_mixture_of_other_formulas": [{"formula": "Ba4Ta2O9", "space_group": "P6_3/m", "share_of_atoms": 0.455, "formation_energy_eV_per_atom": -3.232, "structure_is_from": "the Materials Project"}, {"formula": "BaO", "space_group": "Fm-3m", "share_of_atoms": 0.303, "formation_energy_eV_per_atom": -2.759, "structure_is_from": "the Materials Project"}, {"formula": "Rb3TaO4", "space_group": "Pnma", "share_of_atoms": 0.242, "formation_energy_eV_per_atom": -2.416, "structure_is_from": "Alexandria"}], "energy_above_that_mixture_meV_per_atom": 0}, "notes_on_the_results": {"notes": ["Through its 8 O, Ba shares faces with 4 Ba and 2 Ta, edges with 4 Ba, and corners with 4 Ba and 2 Ta. Through its 6 O, Ta shares faces with 6 Ba, and corners with 6 Ba. That count leaves out Rb.", "The relaxed crystal is itself among the listed phases, one built by analogy with a form of NaBa₃TaO₆.", "No moments survive from a start with parallel spins.", "The band gap is indirect, from a point near k = (0.26, 0.26, 0) to the zone-boundary point k = (0, 0.5, 1). At their nearest, the two edges' k-points lie 0.29 Å⁻¹ apart. The least direct gap lies at the zone-boundary point k = (0, 0.5, 1). Here k is in the reciprocal axes of the conventional cell."]}, "run_times": {"relaxation_and_ground_state": ["The learned potential PET-MAD, first guess at the structure, which DFT may not use (22 atoms): 7 s on 4 vCPUs (AMD EPYC).", "r²SCAN single point, 3 runs (22 atoms): from 16 s (3×3×3 k-mesh) to 31 s (108 k-points) on 4 vCPUs (Intel Xeon), summing to 71 s.", "r²SCAN relaxation (22 atoms, 32 k-points, 5 steps): 10 s on 16 vCPUs (Intel Xeon).", "r²SCAN single point with band energies (22 atoms, 3×3×3 k-mesh, bands at 24 k-points): 15 s on 16 vCPUs (Intel Xeon).", "r²SCAN single point with band energies (22 atoms, 3×3×3 k-mesh, bands at 20 k-points): 37 s on 4 vCPUs (Intel Xeon).", "r²SCAN+SOC single point with band energies (22 atoms, 3×3×3 k-mesh, bands at 10 k-points): 11 s on 16 vCPUs (Intel Xeon).", "Together these used 17 vCPU-minutes."]}}